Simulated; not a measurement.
{"formula": "La6CO2N2", "space_group": "C2/m", "property": "relaxed structure and formation energy", "method": {"name": "r²SCAN", "program": "dft", "known_error": "On compounds other than oxides and halides in our tests, it missed measured formation enthalpies by 0.06 eV per atom and volumes by 1.6% on average. Its competing phases and elements may have used any of our builds. Put on one zero, their energies agreed within 0.13 meV per atom in nine of ten, but about one magnetic run in fifty ended in another state."}, "notes": ["A learned potential took the relaxation's first steps, and DFT finished it. No distortion of lower symmetry was looked for, except any that an order of spins or orbitals brings, so the crystal may be unstable against one.", "The hull is built from a list of measured and predicted phases of these elements, in the same method. Most of those were relaxed by a learned potential and then loosely by DFT, which in a few left the potential's cell as it was.", "The states at the Fermi level are averaged over about 0.1 eV.", "A label such as La1 counts that element's sites, in the structure's order.", "The formation energy is relative to double hcp La, graphite, O₂ molecules and N₂ molecules.", "Our list of phases has no other structure of this formula, so none was compared.", "r²SCAN can give a metal moments that are too large, or that the real one lacks, and can choose the wrong order."], "caution": "Some of these results are doubtful; see the notes after them.", "structure": {"cell": {"a": 6.464, "b": 11.246, "c": 6.468, "beta": 109.4}, "sites": [["La", "4i", 0.2432, 0, 0.7636], ["La", "8j", 0.2403, 0.1755, 0.2419], ["C", "2a", 0, 0, 0], ["O", "4h", 0, 0.1619, 0.5], ["N", "4g", 0, 0.3284, 0]], "relaxed_in": "r²SCAN", "before_relaxation": {"source": "a calculated one from the Alexandria database", "space_group": "C2/m", "cell": {"a": 6.466, "b": 11.246, "c": 6.481, "beta": 109.22}, "sites": [["La", "4i", 0.2435, 0, 0.7636], ["La", "8j", 0.24, 0.1752, 0.2413], ["C", "2a", 0, 0, 0], ["O", "4h", 0, 0.1613, 0.5], ["N", "4g", 0, 0.3279, 0]]}}, "values": {"formation_energy_eV_per_atom": -1.749, "energy_above_hull_meV_per_atom": 39, "cohesive_energy_eV_per_atom": 5.97, "band_gap_eV": 0.0, "states_at_fermi_level_per_eV_per_atom": 0.38, "unenhanced_sommerfeld_coefficient_mJ_per_K2_per_mol_of_atoms": 0.89, "density_g_per_cm3": 6.78, "volume_Å3_per_atom": 20.16, "magnetic_order": "ferromagnetic", "kind_of_order_is_decided_in_this_method": false, "net_moment_μB_per_formula_unit": 1.21, "dimensions_of_bonding": 3, "is_polar": false, "nearest_neighbours_Å": {"La–N": 2.49, "La–C": 2.53, "La–O": 2.63}, "neighbours": {"La1": "1 C at 2.53 Å, 2 O at 2.63 Å, 2 N at 2.67 Å and 12 La at 3.65 to 3.90 Å", "La2": "2 N at 2.49 and 2.65 Å, 2 O at 2.64 and 2.66 Å, 1 C at 2.67 Å and 12 La at 3.59 to 3.95 Å", "C": "6 La (2 at 2.53 and 4 at 2.67 Å)", "O": "6 La (2 at 2.63, 2 at 2.64 and 2 at 2.66 Å)", "N": "6 La (2 at 2.49, 2 at 2.65 and 2 at 2.67 Å)"}, "lowest_mixture_of_other_formulas": [{"formula": "La2ON", "space_group": "R-3m", "share_of_atoms": 0.727, "formation_energy_eV_per_atom": -2.375, "structure_is_from": "Alexandria"}, {"formula": "La2C", "space_group": "R-3m", "share_of_atoms": 0.273, "formation_energy_eV_per_atom": -0.223, "structure_is_by_analogy": true}], "energy_above_that_mixture_meV_per_atom": 39}, "notes_on_the_results": {"notes": ["Through its 1 C, 2 O and 2 N, each La shares edges with 8 La, and corners with 9 La (La–N/O/C–La 93 to 180°).", "The magnetic order is undecided, since a rougher run with opposed spins, which are slight within the atomic spheres, ended near or below parallel spins and wasn't followed up."]}, "run_times": {"relaxation_and_ground_state": ["The learned potential PET-MAD, first guess at the structure, which DFT may not use (11 atoms): 14 s on 4 vCPUs (AMD EPYC).", "r²SCAN single point, 2 runs (11 atoms): 15 s (36 k-points, spin-polarised) and 17 s (160 k-points, light settings) on 4 vCPUs (AMD EPYC).", "r²SCAN single point, 9 runs: from 12 s (11 atoms, 160 k-points, spin-polarised, light settings) to 31 s (11 atoms, 8×8×8 k-mesh, spin-polarised) on 16 vCPUs, summing to 2.7 min.", "r²SCAN relaxation, 2 runs (11 atoms, 192 k-points): 14 s (4 steps) and 28 s (spin-polarised, 5 steps) on 16 vCPUs (AMD EPYC).", "r²SCAN single point with band energies (11 atoms, 8×8×8 k-mesh, bands at 282 k-points, spin-polarised): 51 s on 16 vCPUs (AMD EPYC).", "Together these used 72 vCPU-minutes."]}}